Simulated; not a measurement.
{"formula": "Ca3Ni4Cu4", "space_group": "I-43m", "property": "relaxed structure and formation energy", "method": {"name": "r²SCAN", "program": "dft", "known_error": "On alloys and other crystals with few anions or none in our tests, it missed measured formation enthalpies by 0.05 eV per atom and volumes by 1.5% on average. Its competing phases and elements may have used any of our builds. Put on one zero, their energies agreed within 0.13 meV per atom in nine of ten, but about one magnetic run in fifty ended in another state."}, "notes": ["A learned potential took the relaxation's first steps, and DFT finished it. No distortion of lower symmetry was looked for, except any that an order of spins or orbitals brings, so the crystal may be unstable against one.", "The hull is built from a list of measured and predicted phases of these elements, in the same method. Most of those were relaxed by a learned potential and then loosely by DFT, which in a few left the potential's cell as it was.", "In our tests the cohesive energies of 22 transition metals missed by 0.4 eV per atom on average, and a compound carries its elements' errors in proportion.", "The states at the Fermi level are averaged over about 0.1 eV.", "The formation energy is relative to fcc Ca, ferromagnetic fcc Ni and fcc Cu.", "Our list of phases has no other structure of this formula, so none was compared."], "structure": {"cell": {"a": 7.199}, "sites": [["Ca", "6b", 0, 0.5, 0.5], ["Ni", "8c", 0.1174, 0.1174, 0.1174], ["Cu", "8c", 0.302, 0.302, 0.302]], "relaxed_in": "r²SCAN", "before_relaxation": {"source": "a calculated one from the Alexandria database", "space_group": "I-43m", "cell": {"a": 7.281}, "sites": [["Ca", "6b", 0, 0.5, 0.5], ["Ni", "8c", 0.1174, 0.1174, 0.1174], ["Cu", "8c", 0.3015, 0.3015, 0.3015]]}}, "values": {"formation_energy_eV_per_atom": -0.057, "energy_above_hull_meV_per_atom": 61, "cohesive_energy_eV_per_atom": 3.73, "band_gap_eV": 0.0, "states_at_fermi_level_per_eV_per_atom": 0.18, "unenhanced_sommerfeld_coefficient_mJ_per_K2_per_mol_of_atoms": 0.42, "density_g_per_cm3": 5.42, "volume_Å3_per_atom": 16.96, "magnetic_order": "none", "dimensions_of_bonding": 3, "is_polar": false, "nearest_neighbours_Å": {"Ni–Cu": 2.3, "Ca–Cu": 2.96}, "neighbours": {"Ca": "8 Cu (4 at 2.96 and 4 at 3.39 Å), 4 Ni at 3.00 Å and 4 Ca at 3.60 Å", "Ni": "4 Cu (1 at 2.30 and 3 at 2.41 Å), 3 Ni at 2.39 Å and 3 Ca at 3.00 Å", "Cu": "4 Ni (1 at 2.30 and 3 at 2.41 Å) and 6 Ca (3 at 2.96 and 3 at 3.39 Å)"}, "shortest_distances_of_other_pairs_Å": {"Cu–Cu": 3.75}, "lowest_mixture_of_other_formulas": [{"formula": "CaNi2", "space_group": "Fd-3m", "share_of_atoms": 0.545, "formation_energy_eV_per_atom": -0.121, "structure_is_from": "the Materials Project"}, {"formula": "CaCu5", "space_group": "P6/mmm", "share_of_atoms": 0.409, "formation_energy_eV_per_atom": -0.115, "structure_is_from": "the Materials Project"}, {"formula": "CaCu", "space_group": "P2_1/m", "share_of_atoms": 0.045, "formation_energy_eV_per_atom": -0.108, "structure_is_from": "the Materials Project"}], "energy_above_that_mixture_meV_per_atom": 61}, "notes_on_the_results": {"notes": ["No lower state came from starting with parallel spins.", "It has no gap, as the valence and conduction bands overlap, by at least 0.42 eV."]}, "run_times": {"relaxation_and_ground_state": ["The learned potential PET-OMat, first guess at the structure, which DFT may not use (11 atoms): 7 s on 4 vCPUs (Intel Xeon).", "r²SCAN single point, 5 runs (11 atoms): from 18 s (4×4×4 k-mesh, spin-polarised) to 37 s (8×8×8 k-mesh) on 4 vCPUs (Intel Xeon), summing to 2.3 min.", "r²SCAN relaxation (11 atoms, 6×6×6 k-mesh, 4 steps): 34 s on 4 vCPUs (Intel Xeon).", "r²SCAN single point with band energies, 3 runs (11 atoms, 7×7×7 k-mesh): from 25 s (bands at 12 k-points) to 59 s (bands at 68 k-points) on 4 vCPUs (Intel Xeon), summing to 2.0 min.", "r²SCAN single point with band energies (11 atoms, 7×7×7 k-mesh, bands at 177 k-points): 14 s on 16 vCPUs (AMD EPYC).", "Together these used 24 vCPU-minutes."]}}